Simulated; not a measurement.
{"formula": "Sr5In4Sn", "space_group": "P4/mmm", "property": "Mössbauer parameters", "of": {"nucleus": "119Sn"}, "method": {"name": "r²SCAN", "program": "dft", "known_error": "In our tests its isomer shifts missed 27 measured ones by 0.12 mm/s on average, and its splittings were typically a quarter off, and too large for tin(II)."}, "notes": ["The parameters are for atoms at rest. Velocities are for the γ ray of 23.87 keV. The splitting has the sign of eQVzz, for the excited level's tabulated quadrupole moment Q of −132 mb (Stone, IAEA, INDC(NDS)-0833, 2021).", "The isomer shift is against CaSnO₃ or SnO₂, from the density at the nucleus by a straight line that is fitted to the measured shifts of 27 sites. How well it ranks similar crystals hasn't been tested.", "Spin–orbit coupling is left out, which can move the gradients at and beside In and Sn. In our tests it moved some heavy elements' by next to nothing, and Bi's in Bi₂Se₃ by over half."], "structure": {"cell": {"a": 4.051, "c": 20.337}, "sites": [["Sr", "1a", 0, 0, 0], ["Sr", "2g", 0, 0, 0.1997], ["Sr", "2g", 0, 0, 0.4008], ["In", "2h", 0.5, 0.5, 0.1021], ["In", "2h", 0.5, 0.5, 0.2963], ["Sn", "1d", 0.5, 0.5, 0.5]], "relaxed_in": "r²SCAN", "starting_structure": "a calculated one from the Alexandria database"}, "values": {"sites": {"Sn": {"isomer_shift_mm_per_s": 2.27, "quadrupole_splitting_mm_per_s": 0.59, "Vzz_1e21_V_per_m2": -7.06, "asymmetry": 0, "Vzz_axis": "along c"}}}, "ground_state": {"method": "r²SCAN", "program": "dft", "energy_above_hull_meV_per_atom": 75, "magnetic_order": "none"}, "notes_on_the_results": {"notes": ["At Sn, a coarser mesh of k-points changes the quadrupole splitting by 0.05 mm/s.", "By Löwdin's projections, Sn's valence shell holds 1.42 s and 2.84 p electrons, of which the p orbital along the axis of Vzz holds 1.00 electrons, and the two across it 0.92 each on average. These counts move charge from anions to cations, so they compare only between sites with like neighbours, and to about 0.03 electron. In our tests an imbalance of under 0.2 electron followed the gradient poorly. In a few test crystals an s electron was worth about +3.6 mm/s of shift, and a p electron −0.4."]}, "run_times": {"this_property": ["r²SCAN single point with electric field gradients, 2 runs (10 atoms): 10 s (576 k-points) and 16 s (1,176 k-points) on 16 vCPUs (AMD EPYC).", "r²SCAN single point (10 atoms, 288 k-points): 26 s on 4 vCPUs (AMD EPYC).", "Together these used 8.7 vCPU-minutes."]}}